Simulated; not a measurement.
{"step": "Al(Me-amd)(CH3)2* → Al(CH3)2* + Me-amd*", "abbreviations": {"Me-amd": "N,N'-dimethylacetamidinate, C4H9N2"}, "face": "θ-CuAl₂(001)", "about": "Part of a network of reactions for the thermal atomic layer deposition of CuAl2 on itself. The slab was cut from the crystal at rev-vdW-DF2's lattice (a = 6.044, c = 4.870 Å), and is 7.1 Å thick, with its lowest 55% of atoms held and Al outermost. In rev-vdW-DF2 it had the lowest surface energy of 29 endings of 9 low-index faces that aren't polar, each in its smallest cell, at chemical potentials midway between those of the film's equilibria with its two neighbouring solids. In rev-vdW-DF2's tests of this slab with Cl, CO and an adatom, a finer k-mesh than the energies' moved an energy of adsorption by up to 0.07 eV (5.8%), a wider cell (where the site was the same) by 0.02 eV (1.8%), and more held layers by 0.10 eV (8.0%), where the percentages are of those energies' mean size. The film is taken to be this form of the crystal, though it may grow in another, or be amorphous.", "method": "Plane-wave PAW DFT in our DFT code. rev-vdW-DF2 made the structures and vibrations, from starts that learned potentials proposed, and r²SCAN+rVV10, optB88-vdW and RPBE are single points on those structures. optB88-vdW is close kin to rev-vdW-DF2, so their agreement shows little, and RPBE has no dispersion, so it binds large fragments too weakly. A star marks what is adsorbed. Each fragment is alone in its cell on a clean face, where a film that grows is crowded and rough. Energies are electronic, with no zero-point energy unless they say so. The slab is Al64Cu24, with its lowest 48 atoms held, in a cell of 1.46 nm² by 25 Å, with a dipole correction. Its k-mesh is 3×3 for structures and 3×3 for energies, which are extrapolated from a Gaussian smearing of 0.2 eV. Each energy had a search for lower electronic states. rev-vdW-DF2's also tested for a magnet, and the other methods have spin only where it found one. Wavenumbers are with the slab held still, so by the reduced mass the stretch of a bond to one of its atoms is too low, by up to about half where that atom is much the lighter. Reactants and products are each at their lowest found, and apart, from runs that aren't among those timed here. Free molecules and solids were relaxed in rev-vdW-DF2 too, in cells and meshes of their own, and each method has one cutoff for them and the slab. Atoms count as bonded within 1.22 times the sum of their covalent radii plus 0.1 Å, and hollows of different stacking aren't told apart.", "search": "The learned potential PET-MAD began 32 scans, and refined the lowest, which it also tried at 24 other places. Another learned potential climbed from 32 copies of the lowest tops. DFT tried 5 of the lowest paths, and a lower one may exist. Moves between sites and conformers are taken to be faster than the step. One calculator jumped between all these structures, which is the likely cause of any warning on its trajectory's energy.", "known_errors": ["Against 15 barriers of small molecules on Ru, Rh, Ir and NiAl, derived from measurements (three are those of functionals that match molecular beams, one of them RPBE), the mean absolute error was 0.41 eV (46% of the mean size) in rev-vdW-DF2, 0.50 (55%) in r²SCAN+rVV10, 0.35 (39%) in optB88-vdW and 0.16 (18%) in RPBE. On average rev-vdW-DF2 put the 7 from the gas 0.56 eV (77%) too low, the 5 splittings on the surface 0.29 eV (31%) too low and the 3 recombinations 0.28 eV (22%) too high. In rev-vdW-DF2, 29 differences between them of over 0.2 eV (0.87 on average) were 58% off, and 86% had the right sign. So rev-vdW-DF2 missed our pass mark (0.2 eV and 25%, with differences under 50% off and 85% right in sign). RPBE met it. Trends between faces are barely tested. No measured case had a halogen, a precursor or a large ligand, or was on Mo or a silicide.", "In all 26 whole reactions that were checked against tabulated enthalpies (of metal halides, carbonyls and RuO₄), all four methods put the way from the gaseous precursor to the film too far uphill, by a mean 1.6 to 1.9 eV a molecule (47% to 57% of the mean size). Their spread doesn't show this error, and how it's shared among the steps is unknown.", "A random 162 steps were searched again on PET-MAD alone, about three times as hard and from another seed. In rev-vdW-DF2 its top was over 0.1 eV lower (about 14% of a typical barrier) in 24, and that much higher in 11. Only 10 of the lower ones were converged saddles that lead to the products, and those were at most 0.5 eV lower.", "As a test of the program alone, VASP made r²SCAN+rVV10 single points on the same structures for 1099 steps of smaller fragments without spin. Its barriers differed from our DFT code's by a mean 0.004 eV (0.6% of their mean size), and by at most 0.03."], "outcome": "The top is a saddle that was converged on DFT's forces, with a negative curvature along its mode. DFT relaxations from its two sides gave the structures before and after it. Those could stop at 0.05 eV/Å, so either may be a shelf and no true minimum.", "top_above_the_reactants_eV": {"rev-vdW-DF2": 0.58, "r²SCAN+rVV10": 0.82, "optB88-vdW": 0.57, "RPBE": 0.13, "range": "0.69 eV, 131% of their mean size (0.25 eV without RPBE)"}, "top_above_the_free_molecule_eV": {"rev-vdW-DF2": -1.19, "r²SCAN+rVV10": -1.17, "optB88-vdW": -1.35, "RPBE": 0.13, "range": "1.48 eV, 154% of their mean size (0.18 eV without RPBE)", "signs": "differ, but only by RPBE's"}, "reaction_energy_eV": {"rev-vdW-DF2": 0.34, "r²SCAN+rVV10": 0.38, "optB88-vdW": 0.46, "RPBE": -0.18, "range": "0.64 eV, 188% of their mean size (0.12 eV without RPBE)", "signs": "differ, but only by RPBE's"}, "rates": {"about": "By transition-state theory, at kT/h over the highest in free energy of the top and the two sides, with no tunnelling, diffusion or count of equivalent paths. Where two fragments meet, a constant is per site, and is to be multiplied by both coverages. The adsorbate's atoms vibrate harmonically on a rigid slab, with imaginary modes and those under 50 cm⁻¹ raised to that, which understates the entropy of what is loosely bound.", "°C": [200, 300, 400], "forward": {"rev-vdW-DF2_zero_point_change_to_the_top_eV": 0.0, "rev-vdW-DF2_prefactor_over_the_top_at_300_°C_per_s": "1.1e+14", "log10_rate_constant_per_s": {"rev-vdW-DF2": [7.8, 8.9, 9.7], "r²SCAN+rVV10": [5.2, 6.8, 7.9], "optB88-vdW": [7.8, 9.0, 9.8], "RPBE": [12.5, 12.8, 13.1], "range": [7.3, 6.0, 5.2], "range_without_RPBE": [2.6, 2.2, 1.9]}}, "backward": {"rev-vdW-DF2_zero_point_change_to_the_top_eV": -0.01, "rev-vdW-DF2_prefactor_over_the_top_at_300_°C_per_s": "5.3e+12", "log10_rate_constant_per_s": {"rev-vdW-DF2": [10.3, 10.7, 11.0], "r²SCAN+rVV10": [8.1, 8.9, 9.5], "optB88-vdW": [11.7, 11.9, 12.0], "RPBE": [9.6, 10.1, 10.5], "range": [3.6, 3.0, 2.5], "range_without_RPBE": [3.6, 3.0, 2.5]}}, "from_the_gas": {"about": "Of an ideal gas that is trapped at every collision, and then either leaves or takes this step, on 15 sites a nm².", "collisions_per_site_and_s_at_10_Pa": [6800.0, 6200.0, 5700.0], "log10_chance_per_collision": {"rev-vdW-DF2": [0.0, 0.0, 0.0], "r²SCAN+rVV10": [0.0, 0.0, 0.0], "optB88-vdW": [0.0, 0.0, 0.0], "RPBE": [-9.3, -8.9, -8.5], "range": [9.3, 8.9, 8.5], "range_without_RPBE": [0.0, 0.0, 0.0]}}}, "in_rev-vdW-DF2": {"apart": {"Al(Me-amd)(CH3)2*": "N to 1 Al (×2); C to 1 Al", "Al(CH3)2*": "Al to 4 Al and 1 Cu; C to 1 Al", "Me-amd*": "N to 1 Al (×2)"}, "along_the_path": {"before": {"eV_against_the_top_on_the_structures_mesh": -0.11, "parting_Al1–N14_Å": 2.18, "bonded": "Al to 1 Al; N to 1 Al (×2)"}, "top": {"eV_against_the_top_on_the_structures_mesh": 0.0, "parting_Al1–N14_Å": 3.03, "bonded": "Al to 1 Al; N to 1 Al (×2)"}, "after": {"eV_against_the_top_on_the_structures_mesh": -0.32, "parting_Al1–N14_Å": 4.27, "bonded": "Al to 3 Al; N to 1 Al (×2)"}}, "at_the_top": {"bonds_to_the_slab_Å": {"Al1–Al(s)": [2.57], "N14–Al(s)": [1.97], "N20–Al(s)": [1.96]}, "own_bonds_Å": {"Al1–C2": 1.99, "Al1–C6": 1.99, "C10–N14": 1.48, "N14–C15": 1.35, "C15–C16": 1.51, "C15–N20": 1.34, "N20–C21": 1.47}, "bader_charge_e": "not given, as its basins were doubtful", "work_function_eV": {"clean": 4.06, "with_it": 3.46}, "largest_move_of_a_slab_atom_Å": 0.57, "wavenumbers_cm-1": "40i 38 62 75 96 100 111 112 117 124 138 161 175 194 203 219 227 229 246 309 356 442 517 531 547 568 574 614 619 637 702 820 957 1001 1019 1076 1086 1106 1127 1142 1160 1166 1343 1364 1375 1387 1393 1396 1404 1411 1412 1431 1434 1445 1449 1467 1496 2901 2908 2913 2916 2943 2968 2970 2977 2982 2983 2986 2999 3002 3035 3073", "structure_Å": "Al1 0.00 0.00 2.74; C2 0.03 1.40 4.15; H3 -1.01 1.59 4.46; H4 0.57 1.09 5.05; H5 0.44 2.36 3.81; C6 -0.28 -1.83 3.46; H7 0.25 -1.98 4.41; H8 -0.02 -2.66 2.78; H9 -1.36 -1.94 3.68; C10 3.42 0.95 2.98; H11 3.45 1.79 2.28; H12 2.74 1.22 3.80; H13 4.44 0.82 3.39; N14 2.98 -0.25 2.25; C15 2.98 -1.43 2.91; C16 3.25 -1.43 4.40; H17 2.88 -0.52 4.87; H18 4.34 -1.48 4.58; H19 2.80 -2.29 4.89; N20 2.80 -2.59 2.27; C21 2.90 -3.83 3.05; H22 2.86 -4.69 2.35; H23 3.84 -3.90 3.61; H24 2.05 -3.95 3.75; Al(s) 0.10 0.73 0.27; Al(s) 3.17 -0.13 0.30; Al(s) 2.44 -2.94 0.37"}}, "notes": ["No barrier was sought between the gas and its adsorbed state."], "run_times": ["a search for a fragment's poses with the learned potential PET-MAD (112 atoms): 1,175 s on 16 vCPUs (AMD EPYC).", "a search for a step's saddles with the learned potential PET-MAD (112 atoms): 1,605 s on 16 vCPUs (AMD EPYC).", "rev-vdW-DF2 search for a saddle and its ends in our DFT code, with the learned potential PET-MAD choosing the steps, 2 runs (112 atoms): 570 to 1,838 s each on 16 vCPUs (AMD EPYC).", "rev-vdW-DF2 relaxation of a slab in our DFT code (88 atoms): 45 s on 16 vCPUs (AMD EPYC).", "rev-vdW-DF2 single point on a slab in our DFT code, with a search for lower electronic states, 3 runs (88 to 112 atoms): 29 to 367 s each on 16 vCPUs (AMD EPYC).", "r²SCAN+rVV10 single point on a slab in our DFT code, with a search for lower electronic states, 2 runs (88 to 112 atoms): 112 to 186 s each on 16 vCPUs (AMD EPYC).", "optB88-vdW single point on a slab in our DFT code, with a search for lower electronic states, 2 runs (88 to 112 atoms): 32 to 48 s each on 16 vCPUs (AMD EPYC).", "RPBE single point on a slab in our DFT code, with a search for lower electronic states, 2 runs (88 to 112 atoms): 34 to 56 s each on 16 vCPUs (AMD EPYC).", "searches for saddles and their ends with a learned potential, and not DFT (112 atoms): 34 s on one shared H100.", "rev-vdW-DF2 force constants of an adsorbate by finite differences in our DFT code, 4 runs (112 atoms): 1,091 to 1,290 s each on 16 vCPUs (AMD EPYC)."]}